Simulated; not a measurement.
{"formula": "NbO(PO4)", "space_group": "Pna2_1", "property": "spin–orbit splittings at the band edges", "method": {"name": "r²SCAN with spin–orbit coupling", "program": "dft", "known_error": "In our tests on 11 semiconductors with no atom heavier than tellurium, r²SCAN's split-off energies were typically 5% under the measured ones (in Carrier and Wei, arXiv:cond-mat/0403409), while its gaps are usually too narrow, and its spin splittings have had only one test against measurement (Sakano et al., arXiv:1205.3005)."}, "notes": ["The bands, and so the gap, were made self-consistent with spin–orbit coupling, with no atom moved.", "Coordinates of k are in the reciprocal axes of the conventional cell.", "The remaining notes are on the crystal's structure and ground state.", "The gap in r²SCAN is typically 20 to 30% too narrow, by our tests."], "values": {"r²SCAN_gap_without_the_coupling_eV": 2.9, "r²SCAN_gap_with_the_coupling_eV": 2.9, "valence_top_at": "zone-boundary point k = (0.5, 0.5, 0)", "conduction_bottom_at": "Γ", "valence_spin_splitting_meV": 0, "conduction_spin_splitting_meV": 0, "conduction_spin_splitting_coefficient_α_eV_Å": "under 0.05"}, "structure": {"cell": {"a": 11.329, "b": 6.703, "c": 5.35}, "sites": [["Nb", "4a", 0.0624, 0.1676, 0], ["P", "4a", 0.154, 0.4716, 0.4895], ["O", "4a", 0.005, 0.017, 0.2723], ["O", "4a", 0.082, 0.6652, 0.5008], ["O", "4a", 0.1221, 0.3363, 0.7078], ["O", "4a", 0.1329, 0.3696, 0.2394], ["O", "4a", 0.2147, 0.0272, 0.0063]], "relaxed_in": "r²SCAN", "starting_structure": "a calculated one from the Materials Project"}, "ground_state": {"method": "r²SCAN", "program": "dft", "energy_above_hull_meV_per_atom": 0, "magnetic_order": "none"}, "notes_on_the_results": {"notes": ["Without the coupling, neither edge is a threefold level that lies clear of the other bands, so no split-off energy is given.", "Spins at the valence edge: the band's two branches lie within 1 meV of each other. At the zone-boundary point k = (0.5, 0.5, 0) the level is fourfold, or nearly, so no one linear coefficient describes it.", "Spins at the conduction edge: the band's two branches lie within 1 meV of each other. Near Γ they have no splitting that is linear in k, or one with a coefficient under 0.05 eV Å. The fit gives about 0.007, which is too small to be resolved here."]}, "run_times": {"this_property": ["r²SCAN+SOC single point with band energies (28 atoms, 24 k-points, with a search for the band edges over many further k-points): 1.7 min on 16 vCPUs (AMD EPYC)."]}}